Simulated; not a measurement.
{"formula": "LaPd4CuSn2", "space_group": "R-3m", "property": "plasma frequency and Fermi velocity", "method": {"name": "r²SCAN", "program": "The DFT code and BoltzTraP2 26.3.1", "known_error": "In our tests on 28 metals, its plasma frequencies missed the measured ones by 13% in the median and were mostly too high, most of all in the magnets Fe and FeSn, at 1.7 and 2.6 times the measured."}, "notes": ["BoltzTraP2 interpolated the bands from 1008 irreducible k-points. The sums over the Fermi surface are at 300 K, without spin–orbit coupling. The plasma frequency is Drude's, unscreened. All electrons are taken to have one mean free path λ, which isn't calculated. Correlations that make electrons heavier are left out."], "structure": {"cell": {"a": 4.452, "c": 26.698}, "sites": [["La", "3a", 0, 0, 0], ["Pd", "6c", 0, 0, 0.1353], ["Pd", "6c", 0, 0, 0.4035], ["Cu", "3b", 0, 0, 0.5], ["Sn", "6c", 0, 0, 0.2372]], "relaxed_in": "r²SCAN", "starting_structure": "a calculated one from the Alexandria database"}, "values": {"plasma_frequency_eV": 5.18, "rms_fermi_velocity_1e5_m_per_s": 6.08, "resistivity_times_mean_free_path_1e-16_ohm_m2": 11.9, "lowest_plasma_frequency_eV": 3.2, "highest_plasma_frequency_eV": 5.93, "resistivity_times_mean_free_path_along_best_axis_1e-16_ohm_m2": 9.17, "resistivity_times_mean_free_path_along_worst_axis_1e-16_ohm_m2": 30.0}, "ground_state": {"method": "r²SCAN", "program": "dft", "energy_above_hull_meV_per_atom": 63, "magnetic_order": "none"}, "notes_on_the_results": {"notes": ["The plasma frequency is 5.93 eV in the ab plane and 3.20 along c, with a root mean square of 5.18. On their own k-mesh, these sums have 0.53 states per eV and atom at the Fermi level.", "The resistivity times λ is 9.17 × 10⁻¹⁶ Ω m² in the ab plane and 30.0 along c, with a harmonic mean of 11.9."]}, "run_times": {"this_property": ["r²SCAN single point with band energies (8 atoms, 392 k-points, bands at 66 k-points): 19 s on 4 vCPUs (AMD EPYC).", "r²SCAN single point with band energies, 6 runs (8 atoms, 392 k-points): from 9 s (bands at 144 k-points) to 24 s (bands at 1,008 k-points) on 16 vCPUs, summing to 1.8 min.", "BoltzTraP2, band interpolation and Boltzmann transport, 4 runs (8 atoms, 6 bands): from 7 s (66 irreducible k-points) to 13 s (1,008 irreducible k-points) on 4 vCPUs (AMD EPYC), summing to 38 s.", "Together these used 33 vCPU-minutes."]}}